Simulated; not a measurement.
{"formula": "SrCa2Au4", "space_group": "Immm", "property": "optical response and colour of a metal", "method": {"name": "r²SCAN", "program": "dft", "known_error": "In our tests on 21 metals, its reflectance near 633 nm missed the measured one by 4 percentage points in the median, but by 19 to 28 in copper, TiN and AuAl₂, and in an earlier test by 38 in VN."}, "notes": ["The spectrum is that of independent particles, without local fields or spin–orbit coupling. The free electrons' damping isn't calculated, but taken as 0.1 eV. The transitions between bands are smeared by 0.1 eV, and their lifetimes, which would smooth peaks and dips, are left out.", "A reflectance is a flat surface's at normal incidence, and the colour is that of its mirror reflection in daylight. They and ε are means over polarisations. The film is free-standing and has that mean ε, and the sunlight is AM1.5G. The sphere is far smaller than the wavelength, and a value for a range is a mean over photon energy.", "r²SCAN puts the filled d bands of Au too high, so any transitions from them begin too low, in a true metal by some tenths of an eV.", "The lowest plasmon is taken as the first energy at which ε₁ rises through zero with an ε₂ under 2, or under 5 if that zero is sharp. The strongest peak of energy loss can lie far higher."], "structure": {"cell": {"a": 4.019, "b": 4.485, "c": 19.822}, "sites": [["Sr", "2a", 0, 0, 0], ["Ca", "4j", 0.5, 0, 0.3123], ["Au", "4i", 0, 0, 0.4301], ["Au", "4j", 0.5, 0, 0.1572]], "relaxed_in": "r²SCAN", "starting_structure": "a guess, made by putting other elements into another crystal's structure, and relaxing or resizing it with learned potentials"}, "values": {"unscreened_plasma_energy_of_free_electrons_eV": 4.11, "least_unscreened_plasma_energy_over_polarisations_eV": 3.73, "polarisation_of_plasmon_and_onset": "along b", "lowest_plasmon_eV": 7.66, "interband_onset_eV": null, "reflectance_percent": {"450 nm": 48, "550 nm": 50, "633 nm": 52, "650 nm": 53}, "permittivity_at_633_nm": {"ε1": -5.0, "ε2": 14}, "interband_ε2": {"0.5 eV": 37, "0.75 eV": 20, "1 eV": 17, "1.25 eV": 15, "1.5 eV": 14, "2 eV": 13, "3 eV": 6.1, "5 eV": 4.5}, "plasmonic_quality_−ε1/ε2_at_633_nm": 0.35, "colour_CIELAB": {"L*": 76, "a*": -1, "b*": 2, "C*": 2}, "sunlight_absorbed_by_an_opaque_piece_percent": 44, "daylight_through_a_10_nm_film_percent": 36, "width_of_hyperbolic_range_eV": 0.0, "absorption_of_a_small_sphere_in_water_um2_per_um3": {"400 to 700 nm": 26, "700 to 1350 nm": 9.7}, "mean_interband_ε2_from_800_to_2500_nm": 19}, "ground_state": {"method": "r²SCAN", "program": "dft", "energy_above_hull_meV_per_atom": 0, "magnetic_order": "none"}, "notes_on_the_results": {"notes": ["The free electrons' plasma energy is 4.11 eV (3.9 along a, 4.6 along b and 3.7 along c). The plasmon is given for light polarised along b, where the crystal conducts best. That polarisation's ε₁ first rises through zero at 1.56 eV, but with an ε₂ of 16 that is too damped to count as a plasmon. The lowest zero that is sharp, or has little loss, is the plasmon at 7.66 eV. By axis, the lowest plasmons are: none under 8 eV (a zero at 2.09 eV is too damped) along a, 7.66 eV (a zero at 1.56 eV is too damped) along b and none under 8 eV (a zero at 1.42 eV is too damped) along c.", "Up to 8 eV, the mean ε₂ of the transitions between bands has a local peak of 5.7 at 4.4 eV. For light polarised along b, the ε₂ of the transitions between bands is already over 1 at 0.3 eV, the lowest energy that is looked at, so no onset is given. A clear window, in which it stays under 1 just above the plasmon, is looked for only where the plasmon lies under 5 eV.", "At 633 nm, by axis, ε is −1.0 + 5.8i along a, −1.9 + 13i along b and −12 + 24i along c. Depending on the polarisation, it reflects 38% along a, 50% along b and 67% along c, a contrast of 30 points by the unrounded values.", "Between 0.5 and 5 eV, a small sphere of it in water absorbs with its most prominent peak at 3.15 eV, where its cross-section for each volume is 64 μm² per μm³ and ε is −3.3 + 2.6i for the polarisation that absorbs most. By 5 eV that cross-section has risen further, to 81. The sphere's plasmon needs ε₁ near −3.5 and a small ε₂.", "From 3.28 eV to 6.18 eV, ε₁ is negative for one polarisation and positive for another, and that is the widest of several such stretches. But to count as hyperbolic it has to be larger in size than ε₂ in both, and no such range is 0.05 eV wide. Within that stretch it comes nearest at 4.54 eV, where ε is 2.4 + 5.8i along a, −2.2 + 5.3i along b and −0.83 + 4.7i along c."]}, "run_times": {"this_property": ["r²SCAN single point with independent-particle optics (7 atoms, 392 k-points, 65 empty bands): 24 min on 4 vCPUs (AMD EPYC)."]}}